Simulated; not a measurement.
{"formula": "Ag2AuSiSe4", "space_group": "I-42m", "property": "Mössbauer parameters", "of": {"nucleus": "197Au"}, "method": {"name": "r²SCAN+rVV10", "program": "dft", "known_error": "Those of linear gold(I) were 11 to 38% too small, and those of square-planar gold(III) up to 1.9 mm/s off, most of all where the measured one is near zero."}, "notes": ["Spin–orbit coupling is left out, which can move the gradients at and beside Au. In our tests it moved some heavy elements' by next to nothing, and Bi's in Bi₂Se₃ by over half."], "structure": {"cell": {"a": 5.81, "c": 11.579}, "sites": [["Ag", "4d", 0, 0.5, 0.25], ["Au", "2a", 0, 0, 0], ["Si", "2b", 0, 0, 0.5], ["Se", "8i", 0.2277, 0.2277, 0.3868]], "relaxed_in": "r²SCAN+rVV10", "starting_structure": "a calculated one from the Alexandria database"}, "values": {"sites": {"Au": {"isomer_shift_mm_per_s": null, "quadrupole_splitting_mm_per_s": 1.22, "Vzz_1e21_V_per_m2": 11.5, "asymmetry": 0, "Vzz_axis": "along c"}}}, "ground_state": {"method": "r²SCAN+rVV10", "program": "dft", "energy_above_hull_meV_per_atom": 105, "magnetic_order": "none"}, "notes_on_the_results": {"notes": ["The parameters are for atoms at rest. Velocities are for the γ ray of 77.3 keV. The splitting has the sign of eQVzz, for the ground level's tabulated quadrupole moment Q of +547 mb (Stone, IAEA, INDC(NDS)-0833, 2021).", "At Au the isomer shift comes out as −1.44 mm/s.", "By Löwdin's projections in the DFT code, Au's d orbitals hold 9.72 electrons, and dxy + dx²−y² − (dxz + dyz)/2 − dz² is −0.10, with z along the axis of Vzz. These counts move charge from anions to cations, so they compare only between sites with like neighbours, and to about 0.03 electron. A positive imbalance makes Vzz more positive, but uneven p orbitals, which aren't counted, often outweigh it.", "The isomer shift is against a source in Pt, from the density at the nucleus by a straight line that is fitted to the measured shifts of 12 sites. It misses those by nearly a fifth of their range, so the shift isn't given as a value."]}, "run_times": {"this_property": ["r²SCAN+rVV10 single point with electric field gradients (8 atoms, 2,025 k-points): 65 s on 4 vCPUs (Intel Xeon).", "r²SCAN+rVV10 single point with electric field gradients on a coarser k-mesh as a check (8 atoms, 972 k-points): 82 s on 4 vCPUs (Intel Xeon).", "r²SCAN+rVV10 single point (8 atoms, 432 k-points): 29 s on 4 vCPUs (AMD EPYC).", "Together these used 12 vCPU-minutes."]}}